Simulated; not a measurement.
{"formula": "Nb2IrSi2", "space_group": "P4/mbm", "property": "Bader charges", "method": {"name": "r²SCAN, with Bader's analysis of the density", "program": "our DFT code", "known_error": "In our tests on over 100 crystals, our DFT code's and VASP's mean charges of an element differed by 0.01 e in the median, and by about 0.3 e at most, in perchlorates, where our DFT code's match a calculation with all the electrons."}, "notes": ["A Bader charge is not an oxidation state: in a salt it's usually smaller, and in an alloy it also counts how the atoms share the space.", "Our own script averages the atoms' charges, and gives any maximum of the density on a bond between two like atoms of a non-metal or metalloid to those atoms.", "Electrons between the atoms, as in an electride, count as an atom's unless the density has a maximum there.", "The values leave out spin–orbit coupling."], "values": {"mean_charges_e": {"Nb": 1.09, "Ir": -2.03, "Si": -0.08}, "mean_basin_volumes_Å3": {"Nb": 14.1, "Ir": 22.1, "Si": 12.6}}, "structure": {"cell": {"a": 6.108, "c": 4.048}, "sites": [["Nb", "4g", 0.1653, 0.6653, 0], ["Ir", "2b", 0, 0, 0.5], ["Si", "4h", 0.3648, 0.8648, 0.5]], "relaxed_in": "r²SCAN", "starting_structure": "a calculated one from the Alexandria database"}, "ground_state": {"method": "r²SCAN", "program": "our DFT code", "energy_above_hull_meV_per_atom": 96, "magnetic_order": "none"}, "run_times": {"this_property": ["Our DFT code, r²SCAN single point with Bader charges (10 atoms, 588 k-points): 57 s on 4 vCPUs (Intel Xeon)."]}}